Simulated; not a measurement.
{"formula": "Sr2EuSe3", "space_group": "P-3m1", "property": "relaxed structure and formation energy", "method": {"name": "r²SCAN+rVV10", "program": "dft"}, "notes": ["A learned potential took the relaxation's first steps, and DFT finished it. No distortion of lower symmetry was looked for, except any that an order of spins or orbitals brings, so the crystal may be unstable against one.", "The hull is built from a list of measured and predicted phases of these elements, in the same method. Most of those were relaxed by a learned potential and then loosely by DFT, which in a few left the potential's cell as it was.", "A label such as Se1 counts that element's sites, in the structure's order.", "Our list of phases has no other structure of this formula, so none was compared.", "r²SCAN can make the volume of a compound of divalent Eu 5% too small."], "caution": "Some of these results are doubtful; see the notes after them.", "structure": {"cell": {"a": 4.378, "c": 10.739}, "sites": [["Sr", "2d", "1/3", "2/3", 0.3315], ["Eu", "1a", 0, 0, 0], ["Se", "1b", 0, 0, 0.5], ["Se", "2d", "1/3", "2/3", 0.8379]], "relaxed_in": "r²SCAN+rVV10", "before_relaxation": {"source": "a calculated one from the Open Quantum Materials Database", "space_group": "P-3m1", "cell": {"a": 4.406, "c": 10.792}, "sites": [["Sr", "2d", "1/3", "2/3", 0.3304], ["Eu", "1a", 0, 0, 0], ["Se", "1b", 0, 0, 0.5], ["Se", "2d", "1/3", "2/3", 0.8396]]}}, "values": {"formation_energy_eV_per_atom": -2.368, "energy_above_hull_meV_per_atom": 8, "cohesive_energy_eV_per_atom": 4.77, "band_gap_eV": 0.0, "states_at_fermi_level_per_eV_per_atom": 0.12, "unenhanced_sommerfeld_coefficient_mJ_per_K2_per_mol_of_atoms": 0.27, "density_g_per_cm3": 5.25, "volume_Å3_per_atom": 29.72, "magnetic_order": "ferromagnetic", "kind_of_order_is_decided_in_this_method": false, "net_moment_μB_per_formula_unit": 7.0, "dimensions_of_bonding": 3, "is_polar": false, "nearest_neighbours_Å": {"Eu–Se": 3.07, "Sr–Se": 3.11}, "neighbours": {"Sr": "6 Se at 3.11 Å [SrSe₆ octahedron]", "Eu": "6 Se at 3.07 Å [EuSe₆ octahedron]", "Se1": "6 Sr at 3.11 Å", "Se2": "3 Eu at 3.07 Å and 3 Sr at 3.11 Å"}, "lowest_mixture_of_other_formulas": [{"formula": "SrSe", "space_group": "Fm-3m", "share_of_atoms": 0.667, "formation_energy_eV_per_atom": -2.388, "structure_is_from": "the Materials Project"}, {"formula": "EuSe", "space_group": "Fm-3m", "share_of_atoms": 0.333, "formation_energy_eV_per_atom": -2.353, "structure_is_from": "the Materials Project"}], "energy_above_that_mixture_meV_per_atom": 8}, "notes_on_the_results": {"notes": ["The states at the Fermi level are averaged over about 0.1 eV. Its bands overlap so little that this average may be what gives it most of them, so they and the Sommerfeld coefficient are only rough.", "Through its 6 Se, Sr shares edges with 9 Sr and 3 Eu, and corners with 3 Sr (Sr–Se–Sr 180°) and 3 Eu. Through its 6 Se, Eu shares edges with 6 Sr and 6 Eu, and corners with 6 Sr.", "The formation energy is relative to fcc Sr (ferromagnetic in r²SCAN+rVV10, unlike the real metal; the moments lower that metal by about 8 meV per Sr atom), distorted bcc Eu (antiferromagnetic in r²SCAN+rVV10) and trigonal Se.", "The relaxed crystal is itself among the listed phases, one from OQMD.", "The magnetic order is undecided, since the lowest states are too close to rank with confidence.", "It has no gap, as the valence and conduction bands overlap, by at least 0.04 eV. r²SCAN puts europium's filled 4f states too high, which often closes a gap, and then makes its magnetic order unreliable. In that functional the crystal's electrons nearly fill whole bands, so the real one may well be a semiconductor.", "r²SCAN+rVV10 can choose the wrong magnetic order in a metal."], "on_the_method": {"known_error": "On compounds with a large volume per atom in our tests, it missed measured formation enthalpies by 0.06 eV per atom and volumes by 1.7% on average. Its competing phases and elements may have used any of our builds. Put on one zero, their energies agreed within 0.13 meV per atom in nine of ten, but about one magnetic run in fifty ended in another state."}}, "run_times": {"relaxation_and_ground_state": ["The learned potential PET-OMat, first guess at the structure, which DFT may not use (6 atoms): 8 s on 4 vCPUs (Intel Xeon).", "r²SCAN+rVV10 single point, 6 runs (6 atoms, spin-polarised): from 7 s (81 k-points) to 18 s (256 k-points, light settings) on 4 vCPUs (Intel Xeon), summing to 81 s.", "r²SCAN+rVV10 single point, 9 runs (spin-polarised): from 4 s (12 atoms, 36 k-points, light settings) to 15 s (12 atoms, 288 k-points) on 16 vCPUs, summing to 83 s.", "r²SCAN+rVV10 relaxation, 2 runs (6 atoms, spin-polarised): 9 s (144 k-points, 4 steps) and 11 s (243 k-points, 3 steps) on 16 vCPUs (Intel Xeon).", "r²SCAN+rVV10 single point with band energies, 3 runs (6 atoms, 576 k-points, spin-polarised): from 7 s (bands at 8 k-points) to 26 s (bands at 139 k-points) on 16 vCPUs, summing to 57 s.", "Together these used 49 vCPU-minutes."]}}